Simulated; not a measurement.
{"formula": "W5Mo7", "space_group": "C2/m", "property": "plasma frequency and Fermi velocity", "method": {"name": "r²SCAN", "program": "The DFT code and BoltzTraP2 26.3.1", "known_error": "In our tests on 28 metals, its plasma frequencies missed the measured ones by 13% in the median and were mostly too high, most of all in the magnets Fe and FeSn, at 1.7 and 2.6 times the measured."}, "notes": ["BoltzTraP2 interpolated the bands from 13728 irreducible k-points. The sums over the Fermi surface are at 300 K, without spin–orbit coupling. The plasma frequency is Drude's, unscreened. All electrons are taken to have one mean free path λ, which isn't calculated. Correlations that make electrons heavier are left out."], "structure": {"cell": {"a": 13.404, "b": 3.157, "c": 8.933, "beta": 90.02}, "sites": [["W", "2a", 0, 0, 0], ["W", "4i", 0.1666, 0, 0.2495], ["W", "4i", 0.3334, 0, 0.4996], ["Mo", "2c", 0, 0, 0.5], ["Mo", "4i", 0.1667, 0, 0.7502], ["Mo", "4i", 0.3334, 0, 0.0002], ["Mo", "4i", 0.5001, 0, 0.2502]], "relaxed_in": "r²SCAN", "starting_structure": "a calculated one from the Alexandria database"}, "values": {"plasma_frequency_eV": 7.28, "rms_fermi_velocity_1e5_m_per_s": 8.24, "resistivity_times_mean_free_path_1e-16_ohm_m2": 8.19, "lowest_plasma_frequency_eV": 7.18, "highest_plasma_frequency_eV": 7.37, "resistivity_times_mean_free_path_along_best_axis_1e-16_ohm_m2": 7.95, "resistivity_times_mean_free_path_along_worst_axis_1e-16_ohm_m2": 8.54}, "ground_state": {"method": "r²SCAN", "program": "dft", "energy_above_hull_meV_per_atom": 5, "magnetic_order": "none"}, "notes_on_the_results": {"notes": ["The plasma frequency is 7.37 eV at 9° from the normal to the bc plane, 7.28 along b and 7.18 at 9° from c, with a root mean square of 7.28. On their own k-mesh, these sums have 0.47 states per eV and atom at the Fermi level.", "The resistivity times λ is 7.95 × 10⁻¹⁶ Ω m² at 5° from the normal to the bc plane, 8.11 along b and 8.54 at 5° from c, with a harmonic mean of 8.19."]}, "run_times": {"this_property": ["r²SCAN single point with band energies, 33 runs (12 atoms, 270 k-points): from 14 s (bands at 320 k-points) to 73 s (bands at 915 k-points) on 16 vCPUs, summing to 23 min.", "BoltzTraP2, band interpolation and Boltzmann transport, 4 runs (12 atoms, 14 bands): from 27 s (124 irreducible k-points) to 59 s (2,321 irreducible k-points) on 4 vCPUs (AMD EPYC), summing to 2.5 min.", "BoltzTraP2, band interpolation and Boltzmann transport, 2 runs (12 atoms, 14 bands): 2.1 min (6,497 irreducible k-points) and 10 min (13,728 irreducible k-points) on 32 vCPUs (AMD EPYC).", "Together these used 13 vCPU-hours."]}}